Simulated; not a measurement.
{"title": "F• breaking the Si–Si back bond of (*Si)(*SiH)SiF₂, on Si(110), with one H on each top Si atom (after 1 HF)", "sort": "a radical's attack on a back bond", "process": "chemical etching, by neutral molecules or atoms in a vacuum, with no ions, light or solvent", "equation": "(*Si)(*SiH)SiF₂ + F(g) → (*SiH)SiF₃ + *Si•", "notation": "A star marks an atom that is bound to the rest of the solid, a dot a dangling bond, and (g) one molecule or atom in the gas.", "surface": "Si(110), with one H on each top Si atom. On the reacting Si atom, F took the place of H. The surface had already been through (*Si)(*SiH)₂SiF + HF(g) → (*Si)(*SiH)SiF₂ + *SiH₂. Each earlier step gave the lowest such product that a search found, whatever its barrier.", "molecules": ["F, fluorine atom"], "series": [{"series": "A radical breaks one of a surface atom's bonds (the etchant: F; the surface: Si(110), with one H on each top Si atom; the site: 1; the atom's end groups: F₂; the atom's bonds to the solid: 2; the atom that the radical attacks: the reacting one; the earlier steps: 1 × HF; the kind of bond: one to the solid)", "what_changes": "the bond", "here": "to *Si (a back bond)"}, {"series": "A radical breaks one of a surface atom's bonds (the etchant: F; the atom's end groups: F₂; the atom's bonds to the solid: 2; the atom that the radical attacks: the reacting one; the earlier steps: 1 × HF; the kind of bond: one to the solid)", "what_changes": "the surface and its site, and where an atom has unlike bonds the one that breaks", "here": "Si(110), with one H on each top Si atom; site 1; (*Si)(*SiH)SiF₂; bond to *Si (a back bond)"}, {"series": "A radical breaks one of a surface atom's bonds (the etchant: F; the surface: Si(110), with one H on each top Si atom; the site: 1; the atom's end groups at first: F; the atom that the radical attacks: the reacting one; the kind of bond: one to the solid; the earlier steps' gas: HF)", "what_changes": "the number of earlier steps on that atom, and where an atom has unlike bonds the one that breaks", "here": "1, (*Si)(*SiH)SiF₂, bond to *Si (a back bond)"}, {"series": "A radical breaks one of a surface atom's bonds (the etchant: X; the surface: Si(110), with one H on each top Si atom; the site: 1; the bond: to *Si (a back bond); the atom's end groups: X₂; the atom's bonds to the solid: 2; the atom that the radical attacks: the reacting one; the earlier steps: 1 × HX)", "what_changes": "the halogen X", "here": "F"}], "method": {"slab": "The slab was cut from the bulk crystal, with 5 atomic layers and an H-capped back. The lowest layer and its H are held. For this record DFT relaxed all but the 24 held atoms of the slab's 86 (Si₆₀H₂₄F₂), in a periodic cell of 11.53 by 10.87 Å at 90° (1.25 nm²) that is 25 Å high.", "dft": "Plane-wave PAW DFT, with a cutoff of 570 eV (around which the plane waves fade out), a 2×2 mesh of k-points shifted from Γ by 0.5 and 0.5 of a step, Gaussian smearing of 0.01 eV and a dipole correction. Each gas is one molecule in a box, at the same cutoff. Structures were converged on r²SCAN+rVV10's own forces, to 0.03 eV/Å unless a doubt says otherwise, by our optimiser, in which a learned potential only chooses the next point. Each energy is then a single point with a search for lower electronic states, magnetic ones included. The values in HSE06-D3(BJ), rev-vdW-DF2 and RPBE are such single points on r²SCAN+rVV10's structures, and not those methods' own minima or saddles. RPBE has no dispersion term, so can put a state that dispersion binds, as it does a large adsorbed molecule, far too high.", "search": "Paths were searched with the potential PET-MAD (PET-MAD-S 1.6, learned from r²SCAN without spin), with D3(BJ) added. From 1 choice of reacting atoms it relaxed 80 poses with the bonds half made, tried to climb from 1 of them to saddles, and drove the bonds from 10 other starts, and found 9 paths, repeats included. One of the lowest paths was then tried in DFT. A lower path, or another reaction altogether, may exist. Any barrier between the gas and the path's start wasn't searched for in DFT. Beside those counts, a second search from 21 new starts, with another learned potential, offered DFT no further path. Paths that begin after some other reaction were refused. That was so for 2 of the first search's tries, so another reaction may come first. The lowest product was also sought by a second search, from new starts.", "clusters": "A value “on a cluster” is the slab's in HSE06-D3(BJ), plus the named method's less HSE06-D3(BJ)'s on H12F3Si6, which is cut from each structure around the reacting atoms, with H on its 11 cut bonds. A gas is its own cluster. Those runs are the DFT code's, all-electron and scalar-relativistic, with the functionals in x2c-TZVPPall with added diffuse functions, and with no counterpoise correction. CCSD(T) is on restricted Hartree–Fock orbitals, with a frozen core and frozen natural orbitals, in x2c-TZVPPall, and MP2 adds the step to x2c-QZVPPall with diffuse functions, without extrapolating. Whatever the cluster leaves out, such as most of a molecule's binding by dispersion, stays the hybrid's. As a test of the cut, the change from r²SCAN+rVV10 to HSE06-D3(BJ) in the reaction energy differs by 0.01 eV between cluster and slab, or 0% of that value.", "zero_point_terms": "They are harmonic, from the vibrations of 10 atoms at and around the reacting bonds, with all the others held."}, "known_errors": ["For five abstractions of H from silanes and germane by H or Br atoms in the gas, whose measured activation energies are 0.03 to 0.22 eV, r²SCAN+rVV10 and HSE06-D3(BJ) gave no barrier, and CCSD(T) on r²SCAN+rVV10's paths was 67% too low, so all missed our mark. The highest step of one atom's removal didn't predict the measured activation energies of eight whole etches of Si and SiO₂, and missed our mark. Three of those, all by halogens or their atoms, had a stage for which no path to a stable product was found, and the other five were off by 0.8 eV on average (about 80%).", "In a random 44 steps with a whole barrier, a harder search from another seed moved that by a mean 0.04 eV (3%), and lowered no highest saddle by over 0.05 eV, but in two it found only a barrier 0.3 or 0.5 eV (5 or 48%) higher. Of eight with a partial or stray path, it lowered one by 1.05 eV (75% of those barriers' mean). Of 11 with no barrier, it gave a saddle in one. ", "Energies are electronic ones, extrapolated to no smearing, with no zero-point, thermal or entropy terms and no spin–orbit coupling. They hold for this slab and coverage, and the slab's size wasn't varied for this case.", "A surface that earlier steps prepared may not be in its lowest form. ", "An earlier step can leave the site far uphill, by up to 4 eV on diamond and SiC and about 1 eV on H-ended (110) faces of Si and Ge. The next step can relieve that strain, which may then be half or more of its reaction energy."], "doubts": ["Semilocal DFT spreads an unpaired electron too widely, which usually lowers a radical's barriers, and can remove them."], "reacting_bonds": {"mechanism_searched": "The radical binds to the reacting Si atom, and the bond parts. An attack on the bond's other atom is another step.", "site_and_mechanism": "directly", "bonds_to_form": ["Si49–F87"], "bonds_to_break": ["Si49–Si46"]}, "outcome": "No barrier was found along this path. DFT followed it downhill to the reacted state. It starts 0.52 eV below the reactants apart, with the gas's nearest atom 3.1 Å from one of the surface's.", "values": [{"quantity": "barrier from the path's start to its end", "definition": "No saddle was found, in r²SCAN+rVV10. The other methods didn't test that.", "eV": {"r²SCAN+rVV10": 0.0}}, {"quantity": "reaction energy", "definition": "The energy of the path's end less that of the reactants apart. It's negative where the step releases energy. The product is the minimum in which this path ends, and may not be the lowest.", "eV": {"r²SCAN+rVV10": -4.62, "CCSD(T) on a cluster": -4.56, "HSE06-D3(BJ)": -4.39, "rev-vdW-DF2": -4.7, "RPBE": -4.56, "ωB97M-V on a cluster": -4.51}, "agreement": "The slab's 3 methods with dispersion agree on the sign, and span 0.31 eV, or 7% of r²SCAN+rVV10's value. RPBE, without dispersion, has the same sign as r²SCAN+rVV10.", "zero_point_term_to_add_eV": {"r²SCAN+rVV10": 0.07}}], "notes": ["A separate search over sites and conformers found no product of this equation alone that lies more than 0.05 eV below this path's."], "states": {"about": "All of these are r²SCAN+rVV10's, unless a key names another method. An atom's number is its place in the cell, and a bonded neighbour is any atom within about 1.3 times the sum of the covalent radii, which at a saddle can be a mere contact. Energies count from the surface before the step, with any arriving gas far away. Stiff vibrations are the harmonic ones above 1300 cm⁻¹, of the atoms around the reacting bonds alone. Bader's charges are left out where their basins were doubtful, and on a slab with covalent bonds between like atoms, where their signs can mislead. Löwdin's are on another scale, and are too positive by the electrons that their orbitals miss, as their mean shows. Atoms' moments are Hirshfeld's. A slab's gap and edges are those of the whole thin slab at its k-points, surface states and underside included, so they aren't the material's own. Those points omit Γ, so they can overstate even the slab's gap, and serve only to compare states. The dipole is the whole cell's, and is positive where its positive end is on top.", "in_order": [{"state": "the surface before the step", "is": "a minimum", "lengths_Å": {"Si49–Si46": 2.38}, "stiff_vibrations_per_cm": [2156], "bonded_neighbours_Å": {"Si46": "Si37 2.35, Si39 2.36, Si49 2.38, Si28 2.39", "Si49": "F85 1.61, F84 1.62, Si58 2.35, Si46 2.38"}, "loewdin_charges_e": {"Si46": -0.04, "Si49": 1.17, "mean of all atoms": 0.04}, "gap_eV": {"r²SCAN+rVV10": 2.05, "HSE06-D3(BJ)": 2.48}, "band_edges_from_the_vacuum_eV": {"r²SCAN+rVV10": {"highest_filled": -5.49, "lowest_empty": -3.44}, "HSE06-D3(BJ)": {"highest_filled": -5.73, "lowest_empty": -3.25}}, "dipole_e_Å": -0.14}, {"state": "the arriving gas", "is": "an atom of F", "bonded_neighbours_Å": {"F87": "none"}, "loewdin_charges_e": {"F87": 0.0, "mean of all atoms": 0.0}, "moments_muB": {"molecule": 1.0, "F87": 1.0}}, {"state": "the path's start", "is": "no minimum, but the point from which DFT's free relaxation began, as the potential's search placed it", "energy_eV": -0.52, "lengths_Å": {"Si49–F87": 3.54, "Si49–Si46": 2.4}}, {"state": "the path's end", "is": "a minimum", "energy_eV": -4.62, "lengths_Å": {"Si49–F87": 1.58, "Si49–Si46": 4.35}, "stiff_vibrations_per_cm": [2148], "bonded_neighbours_Å": {"Si46": "Si28 2.33, Si39 2.33, Si37 2.33", "Si49": "F87 1.58, F84 1.59, F85 1.59, Si58 2.33", "F87": "Si49 1.58"}, "loewdin_charges_e": {"Si46": 0.02, "Si49": 1.69, "F87": -0.47, "mean of all atoms": 0.04}, "moments_muB": {"cell": 1.0, "Si46": 0.54}, "gap_eV": {"r²SCAN+rVV10": 1.17, "HSE06-D3(BJ)": 1.52}, "dipole_e_Å": -0.28}]}, "structures": {"about": "Positions in Å of the reacting groups and the atoms that hold them, with the vacuum along +z. The minima and saddles are r²SCAN+rVV10's. The slab is periodic in its plane, so two bonded atoms may be printed a cell apart.", "the path's start": "Si28 5.77 4.05 11.14; Si37 3.87 1.34 13.00; Si39 7.73 1.29 13.03; Si46 5.81 2.67 13.08; Si49 6.20 3.68 15.22; Si58 7.73 5.45 15.01; F84 7.14 2.60 15.94; F85 4.96 3.61 16.23; F87 6.83 4.46 18.61", "the path's end": "Si28 5.76 4.08 11.04; Si37 3.86 1.35 12.98; Si39 7.71 1.35 12.98; Si46 5.78 2.66 12.89; Si49 6.73 4.51 16.71; Si58 7.98 5.61 15.09; F84 7.80 4.18 17.83; F85 6.13 3.10 16.29; F87 5.59 5.30 17.46"}, "run_times": ["r²SCAN+rVV10 relaxation, with the learned potential PET-MAD choosing the steps, 8 runs (84 to 87 atoms): 28 to 492 s each on 16 vCPUs (AMD EPYC, Intel Xeon).", "r²SCAN+rVV10 single point, with a search for lower electronic states, 10 runs (84 to 87 atoms): 42 to 804 s each on 16 vCPUs (AMD EPYC, Intel Xeon).", "search for the lowest product with the learned potential PET-MAD and D3(BJ), 2 runs (86 to 87 atoms): 161 to 238 s each on 16 vCPUs (AMD EPYC).", "r²SCAN+rVV10 relaxation of a molecule in the DFT code, with the learned potential PET-MAD choosing the steps, 2 runs (1 to 2 atoms): 11 to 19 s each on 8 vCPUs (AMD EPYC).", "r²SCAN+rVV10 single point of a molecule in the DFT code, with a search for lower electronic states, 2 runs (1 to 2 atoms): 17 to 22 s each on 8 vCPUs (AMD EPYC).", "relaxations with the learned potential PET-MAD and D3(BJ) (86 atoms): 158 s on 8 vCPUs (AMD EPYC).", "search for the step's paths with the learned potential PET-MAD and D3(BJ) (87 atoms): 1,005 s on 16 vCPUs (AMD EPYC).", "starts for a second search with the learned potential PET-MAD and D3(BJ) (87 atoms): 128 s on 8 vCPUs (AMD EPYC).", "searches for saddles and their ends with a learned potential, and not DFT (87 atoms): 52 s on one shared H100.", "r²SCAN+rVV10 search for saddles and their ends in the DFT code, with the learned potential PET-MAD choosing the steps (87 atoms): 3,038 s on 16 vCPUs (Intel Xeon).", "first guesses at the step's saddles with the learned potential PET-MAD and D3(BJ) (87 atoms): 180 s on 16 vCPUs (AMD EPYC).", "relaxations with a learned potential, and not DFT (87 atoms): 20 s on one shared H100.", "checks of the proposed structures with the learned potential PET-MAD and D3(BJ) (87 atoms): 17 s on 8 vCPUs (Intel Xeon).", "rev-vdW-DF2 single point of a molecule in the DFT code, with a search for lower electronic states (1 atoms): 17 s on 8 vCPUs (AMD EPYC).", "RPBE single point of a molecule in the DFT code, with a search for lower electronic states (1 atoms): 8 s on 8 vCPUs (AMD EPYC).", "HSE06-D3(BJ) single point of a molecule in the DFT code, with a search for lower electronic states (1 atoms): 10 s on 8 vCPUs (AMD EPYC).", "rev-vdW-DF2 single point, with a search for lower electronic states, 2 runs (86 to 87 atoms): 61 to 93 s each on 16 vCPUs (AMD EPYC, Intel Xeon 6975P-C).", "RPBE single point, with a search for lower electronic states, 2 runs (86 to 87 atoms): 74 to 79 s each on 16 vCPUs (Intel Xeon).", "HSE06-D3(BJ) single point, with a search for lower electronic states, 2 runs (86 to 87 atoms): 15 to 17 s each on one H100.", "r²SCAN+rVV10 force constants by finite differences in the DFT code, 2 runs (86 to 87 atoms): 450 to 1,140 s each on 16 vCPUs (AMD EPYC).", "r²SCAN+rVV10 force constants by finite differences in the DFT code (1 atoms): 24 s on 8 vCPUs (AMD EPYC).", "single points of a molecule or a capped cluster in HSE06-D3(BJ), ωB97M-V, r²SCAN+rVV10, in a triple-zeta basis, in the DFT code, 3 runs (1 to 21 atoms): 3 to 92 s each on 8 vCPUs (AMD EPYC, Intel Xeon).", "CCSD(T) of a molecule or a capped cluster in a triple-zeta basis, with MP2 in a quadruple-zeta one, in the DFT code, 2 runs (20 to 21 atoms): 383 to 474 s each on 16 vCPUs (AMD EPYC, Intel Xeon).", "CCSD(T) of a molecule or a capped cluster in a triple-zeta basis, with MP2 in a quadruple-zeta one, in the DFT code (1 atoms): 5 s on 8 vCPUs (AMD EPYC)."]}